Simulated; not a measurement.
{"formula": "CuAg2Ga8", "space_group": "Immm", "property": "plasma frequency and Fermi velocity", "method": {"name": "r²SCAN", "program": "The DFT code and BoltzTraP2 26.3.1", "known_error": "In our tests on 28 metals, its plasma frequencies missed the measured ones by 13% in the median and were mostly too high, most of all in the magnets Fe and FeSn, at 1.7 and 2.6 times the measured."}, "notes": ["BoltzTraP2 interpolated the bands from 1455 irreducible k-points. The sums over the Fermi surface are at 300 K, without spin–orbit coupling. The plasma frequency is Drude's, unscreened. All electrons are taken to have one mean free path λ, which isn't calculated. Correlations that make electrons heavier are left out."], "structure": {"cell": {"a": 3.988, "b": 6.377, "c": 15.392}, "sites": [["Cu", "2a", 0, 0, 0], ["Ag", "4i", 0, 0, 0.3594], ["Ga", "4h", 0, 0.2559, 0.5], ["Ga", "4j", 0.5, 0, 0.2309], ["Ga", "8l", 0, 0.2064, 0.1365]], "relaxed_in": "r²SCAN", "starting_structure": "a calculated one from the Alexandria database"}, "values": {"plasma_frequency_eV": 6.62, "rms_fermi_velocity_1e5_m_per_s": 10.2, "resistivity_times_mean_free_path_1e-16_ohm_m2": 12.1, "lowest_plasma_frequency_eV": 4.99, "highest_plasma_frequency_eV": 7.67, "resistivity_times_mean_free_path_along_best_axis_1e-16_ohm_m2": 9.52, "resistivity_times_mean_free_path_along_worst_axis_1e-16_ohm_m2": 20.0}, "ground_state": {"method": "r²SCAN", "program": "dft", "energy_above_hull_meV_per_atom": 99, "magnetic_order": "none"}, "notes_on_the_results": {"notes": ["The plasma frequency is 7.67 eV along a, 6.89 along b and 4.99 along c, with a root mean square of 6.62. On their own k-mesh, these sums have 0.29 states per eV and atom at the Fermi level.", "The resistivity times λ is 9.52 × 10⁻¹⁶ Ω m² along a, 10.7 along b and 20.0 along c, with a harmonic mean of 12.1."]}, "run_times": {"this_property": ["r²SCAN single point with band energies, 8 runs (11 atoms, 240 k-points): from 14 s (bands at 77 k-points) to 25 s (bands at 320 k-points) on 16 vCPUs (AMD EPYC), summing to 2.6 min.", "BoltzTraP2, band interpolation and Boltzmann transport, 4 runs (11 atoms): from 14 s (7 bands, 77 irreducible k-points) to 23 s (8 bands, 1,455 irreducible k-points) on 4 vCPUs (Intel Xeon), summing to 78 s.", "Together these used 47 vCPU-minutes."]}}